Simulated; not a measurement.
{"formula": "BaSmCuSe2S", "space_group": "Cmcm", "property": "relaxed structure and formation energy", "method": {"name": "r²SCAN+rVV10", "program": "our DFT code"}, "notes": ["A learned potential took the relaxation's first steps, and DFT finished it. No distortion of lower symmetry was looked for, except any that an order of spins or orbitals brings, so the crystal may be unstable against one.", "The hull is built from a list of measured and predicted phases of these elements, in the same method. Most of those were relaxed by a learned potential and then loosely by DFT, which in a few left the potential's cell as it was.", "Our list of phases has no other structure of this formula, so none was compared.", "Sm is calculated as trivalent, with its 4f electrons held in the core, so their moment and levels are left out. Its PAW file is pslibrary's, regenerated with an added f projector that was set by agreement with VASP.", "Holding 4f in the core leaves false steps in formation energy from one lanthanide to the next. The energy above the hull mostly cancels these steps. A frozen 4f shell overstates the lanthanides' contraction. In our r²SCAN tests against measured cells, insulators' volumes were typically 2% too large with Pr or Nd and 1 to 2% too small with Dy to Tm, against 0.5% too large with Y, La or Lu. Sm's empty 4f level may really lie below the conduction band, and narrow the gap.", "r²SCAN+rVV10 puts Cu's and Ag's filled d levels too high, so such a compound's gap is typically 0.6 to 1.1 eV too narrow, and can close."], "values": {"formation_energy_eV_per_atom": -1.908, "energy_above_hull_meV_per_atom": 0, "band_gap_eV": 1.13, "gap_is_direct": false, "least_direct_gap_eV": 1.45, "density_g_per_cm3": 6.0, "volume_Å3_per_atom": 24.97, "magnetic_order_without_4f_moments": "none", "dimensions_of_bonding": 3, "is_polar": false, "nearest_neighbours_Å": {"Cu–S": 2.43, "Cu–Se": 2.46, "Sm–S": 2.76, "Ba–S": 3.16}, "neighbours": {"Ba": "2 S at 3.16 Å and 6 Se (4 at 3.32 and 2 at 3.56 Å)", "Sm": "2 S at 2.76 Å, 4 Se at 2.90 Å and 4 Cu at 3.37 Å [SmS₂Se₄ octahedron]", "Cu": "2 S at 2.43 Å, 2 Se at 2.46 Å and 4 Sm at 3.37 Å [CuS₂Se₂ tetrahedron, angles 104 to 117°]", "Se": "1 Cu at 2.46 Å, 2 Sm at 2.90 Å and 3 Ba (2 at 3.32 and 1 at 3.56 Å)", "S": "2 Cu at 2.43 Å (117° apart), 2 Sm at 2.76 Å and 2 Ba at 3.16 Å"}, "shortest_distances_of_other_pairs_Å": {"Ba–Cu": 3.67}, "lowest_mixture_of_other_formulas": [{"formula": "BaSmCuSe3", "space_group": "Cmcm", "share_of_atoms": 0.667, "formation_energy_eV_per_atom": -1.851, "structure_is_by_analogy": true}, {"formula": "BaSmCuS3", "space_group": "Cmcm", "share_of_atoms": 0.333, "formation_energy_eV_per_atom": -1.991, "structure_is_by_analogy": true}], "energy_above_that_mixture_meV_per_atom": -10}, "structure": {"cell": {"a": 4.133, "b": 13.807, "c": 10.5}, "sites": [["Ba", "4c", 0, 0.2645, 0.25], ["Sm", "4a", 0, 0, 0], ["Cu", "4c", 0, 0.53, 0.25], ["Se", "8f", 0, 0.3606, 0.5647], ["S", "4c", 0, 0.9375, 0.25]], "relaxed_in": "r²SCAN+rVV10", "before_relaxation": {"source": "a calculated one from the Open Quantum Materials Database", "space_group": "Cmcm", "cell": {"a": 4.176, "b": 13.974, "c": 10.575}, "sites": [["Ba", "4c", 0, 0.2631, 0.25], ["Sm", "4a", 0, 0, 0], ["Cu", "4c", 0, 0.5287, 0.25], ["Se", "8f", 0, 0.3617, 0.5646], ["S", "4c", 0, 0.9364, 0.25]]}}, "notes_on_the_results": {"notes": ["Through its 6 Se and 2 S, Ba shares faces with 2 Ba, edges with 4 Ba, 6 Sm and 3 Cu, and corners with 4 Sm and 4 Cu. Through its 4 Se and 2 S, Sm shares edges with 6 Ba, 2 Sm and 4 Cu, and corners with 4 Ba and 2 Sm (Sm–S–Sm 144°). Through its 2 Se and 2 S, Cu shares edges with 3 Ba and 4 Sm, and corners with 4 Ba and 2 Cu (Cu–S–Cu 117°).", "The formation energy is relative to bcc Ba, rhombohedral Sm, fcc Cu, trigonal Se and orthorhombic S₈.", "No moments survive from a start with parallel spins.", "The band gap is indirect, from Γ to the zone-boundary point k = (0, 1, 0). The least direct gap lies at the zone-boundary point k = (0, 1, 0). Here k is in the reciprocal axes of the conventional cell."], "on_the_method": {"known_error": "On compounds with a large volume per atom in our tests, it missed measured formation enthalpies by 0.06 eV per atom and volumes by 1.7% on average. Its competing phases and elements may have used any of our builds. Put on one zero, their energies agreed within 0.13 meV per atom in nine of ten, but about one magnetic run in fifty ended in another state."}}, "run_times": {"relaxation_and_ground_state": ["The learned potential PET-OMat, first guess at the structure, which DFT may not use (12 atoms): 10 s on 4 vCPUs (Intel Xeon).", "Our DFT code, r²SCAN+rVV10 single point, 2 runs (12 atoms): 24 s (48 k-points, spin-polarised) and 25 s (144 k-points) on 4 vCPUs (Intel Xeon).", "Our DFT code, r²SCAN+rVV10 relaxation (12 atoms, 48 k-points, 5 steps): 10 s on 16 vCPUs (Intel Xeon).", "Our DFT code, r²SCAN+rVV10 single point with band energies (12 atoms, 48 k-points, bands at 52 k-points): 18 s on 16 vCPUs (Intel Xeon).", "Our DFT code, r²SCAN+rVV10 single point with band energies (12 atoms, 48 k-points, bands at 8 k-points): 23 s on 4 vCPUs (Intel Xeon).", "Together these used 13 vCPU-minutes."]}}